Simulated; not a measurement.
{"material": "amorphous Si₅₉Sr₃₄B₇ oxynitride with 14% N", "family": "silicate glasses and oxynitrides", "design": {"base": "Si", "second": "B", "second_percent": 7, "third": "Sr", "third_percent": 34, "fourth": null, "fourth_percent": 0, "nitrogen": 14}, "nominal_atomic_percent": {"B": 2.78, "N": 8.44, "O": 51.86, "Si": 23.42, "Sr": 13.5}, "method": "One cell of this glass, which learned potentials quenched from the melt and DFT then relaxed. One cell's values scatter about the glass's. Springs kept the hot anions from pairing. So fast a quench leaves more disorder than a real glass has, and the composition may really crystallise or unmix. VASP then calculated the cells in r²SCAN+rVV10 at one k-point, without spin. A cell counts as relaxed if no force is over 0.15 eV/Å. A learned potential proposes how the ions follow a strain or a field, and directions in which it slides are pinned. That can leave one cell's modulus a fifth too high. The moduli are Voigt's averages, an upper bound. Neighbours are counted within 1.32 times the cation's usual distance to its three nearest anions, and their means are over the cations. The mean bond length averages each kind of bond's median. The formation energy is from the elements' crystals and molecules, whose runs had their own cutoff and k-meshes, with no correction. The electrons' responses are plain r²SCAN's. The spectrum is of independent electrons on a finer mesh, with the empty bands raised by HSE06's shift. Tauc's line is fitted where α is 30,000 to 200,000 per cm, and no gap is given where it ends well below the cells' lowest transitions. The index is at 633 nm, from ε∞ in a finite field, with that spectrum's dispersion.", "check_against_measurements": {"summary": "Against measurements on dense films and bulk glasses of oxides and oxynitrides, this method's mean error, and its root-mean-square error in a change, were: density 1% low and 5% (45 cases); Young's modulus 18% low and 21% (29 cases); index 1% high and 3% (34 cases); dielectric constant κ 3% low and 37% (76 cases); Tauc gap 13% low and 23% (31 cases, and 1 with no value). Over amorphous materials of all sorts, they were 1% high and 2% for 50 bond lengths, and 1% high and 13% for 53 coordination numbers. No formation energy or thermal conductivity was compared.", "properties": {"density": {"bar": "met", "least_change_taken_as_resolved": "12%"}, "Young's modulus": {"bar": "missed, with an error in a change of 21% (23% among films), against a bar of 11% and 64% for predicting no change", "least_change_taken_as_resolved": "26%"}, "refractive index": {"bar": "missed, with an error in a change of 4.1% among films, against a bar of 3.5% and 19% for predicting no change", "least_change_taken_as_resolved": "7%"}, "dielectric constant κ": {"bar": "missed, with an error in a change of 37% (45% among films), against a bar of 15% and 90% for predicting no change", "least_change_taken_as_resolved": "57%"}, "Tauc gap": {"bar": "missed, with an error in a change of 23%, against a bar of 9% and 39% for predicting no change", "least_change_taken_as_resolved": "26%"}, "mean bond length": {"bar": "missed, with an error in a change of 2.7% among films, against a bar of 2% and 22% for predicting no change", "least_change_taken_as_resolved": "4%"}, "mean coordination number": {"bar": "missed, with an error in a change of 13% (15% among films), against a bar of 10% and 69% for predicting no change", "least_change_taken_as_resolved": "17%"}}}, "atoms_in_the_cell": {"B": 3, "N": 9, "O": 52, "Si": 24, "Sr": 13}, "density_g_per_cm3": 3.263, "youngs_modulus_gpa": 77.092, "mean_coordination": 4.85, "mean_bond_length_angstrom": 2.086, "formation_energy_ev_per_atom": -2.779, "static_dielectric_constant": 8.206, "refractive_index": 1.662, "tauc_gap_ev": 5.36, "bulk_modulus_gpa": 52.042, "shear_modulus_gpa": 30.76, "electronic_dielectric_constant": 2.711, "hse06_gap_between_levels_at_gamma_ev": 4.288, "failures": [], "structure_from_the_learned_potential": {"cubic_cell_side_angstrom": 11.29, "positions_angstrom": {"B": [[2.07, 2.809, 4.449], [3.47, 3.842, 5.512], [3.745, 7.752, 3.236]], "N": [[6.199, 1.79, 0.426], [1.834, 1.949, 11.245], [10.254, 7.33, 0.34], [9.939, 9.688, 10.215], [7.43, 2.674, 4.66], [9.32, 4.868, 10.892], [6.05, 4.575, 0.061], [2.467, 2.648, 8.436], [2.494, 4.264, 4.424]], "O": [[4.426, 8.814, 6.138], [7.898, 10.952, 5.207], [2.896, 2.515, 5.651], [6.498, 3.085, 9.168], [10.569, 9.016, 3.911], [3.633, 7.259, 8.053], [0.658, 2.567, 4.669], [5.835, 0.476, 8.841], [7.521, 6.884, 11.205], [5.528, 3.571, 2.771], [4.18, 2.842, 10.42], [2.594, 1.979, 3.322], [8.637, 5.757, 2.047], [6.61, 10.883, 1.972], [7.103, 5.439, 4.49], [10.632, 2.482, 1.028], [4.894, 3.819, 5.299], [4.445, 9.562, 8.739], [7.496, 8.369, 5.424], [7.111, 4.326, 6.808], [2.93, 8.637, 2.632], [9.02, 3.684, 8.478], [8.633, 0.399, 0.391], [10.768, 5.65, 8.611], [1.942, 5.481, 2.082], [2.56, 7.638, 10.557], [7.51, 1.404, 6.985], [9.122, 11.116, 2.856], [9.606, 9.238, 6.889], [5.103, 7.75, 3.254], [0.613, 6.272, 4.431], [0.752, 0.357, 6.194], [3.023, 5.251, 9.459], [7.238, 10.07, 7.508], [2.167, 9.453, 7.352], [3.305, 4.727, 6.817], [10.832, 0.904, 10.144], [11.074, 9.869, 1.455], [8.548, 9.193, 1.258], [7.14, 5.642, 8.942], [9.76, 1.437, 5.388], [5.004, 10.6, 11.156], [5.111, 6.837, 10.173], [3.31, 10.892, 4.451], [4.15, 0.419, 1.978], [0.235, 0.146, 3.651], [3.302, 0.414, 9.518], [8.536, 0.448, 9.098], [9.402, 4.655, 5.409], [3.162, 6.791, 4.119], [5.131, 1.358, 4.219], [0.052, 3.457, 9.893]], "Si": [[7.281, 0.283, 8.127], [5.802, 3.047, 10.693], [8.149, 1.293, 5.476], [0.024, 1.102, 4.981], [7.461, 4.104, 8.36], [3.631, 8.802, 7.514], [3.714, 0.829, 3.536], [6.441, 5.903, 10.436], [3.585, 6.849, 9.637], [10.09, 4.444, 9.492], [8.184, 9.577, 6.215], [10.551, 10.307, 3.001], [5.736, 2.908, 4.198], [7.86, 4.291, 5.327], [2.853, 1.991, 9.956], [0.187, 2.212, 11.021], [1.94, 5.698, 3.687], [2.989, 4.155, 8.272], [10.011, 8.954, 0.454], [9.481, 0.013, 10.34], [5.527, 0.438, 1.02], [8.999, 6.204, 0.53], [4.715, 10.885, 9.585], [8.184, 10.72, 1.61]], "Sr": [[5.723, 9.829, 4.304], [9.431, 6.852, 4.107], [6.243, 5.86, 2.287], [8.45, 3.156, 1.402], [0.238, 4.547, 6.249], [3.088, 0.577, 6.836], [9.158, 7.538, 8.926], [0.872, 5.83, 11.259], [1.617, 9.01, 4.793], [5.305, 6.455, 5.793], [2.424, 9.825, 0.704], [0.034, 10.44, 8.079], [3.333, 3.469, 1.556]]}}, "structure_relaxed_by_dft": {"cubic_cell_side_angstrom": 11.258, "positions_angstrom": {"B": [[2.068, 2.827, 4.436], [3.47, 3.839, 5.511], [3.746, 7.753, 3.225]], "N": [[6.185, 1.787, 0.429], [1.829, 1.923, 11.242], [10.232, 7.302, 0.363], [9.912, 9.653, 10.197], [7.419, 2.665, 4.625], [9.289, 4.855, 10.845], [6.02, 4.565, 0.046], [2.437, 2.615, 8.41], [2.498, 4.276, 4.424]], "O": [[4.43, 8.793, 6.132], [7.885, 10.914, 5.178], [2.892, 2.509, 5.638], [6.488, 3.058, 9.131], [10.523, 9.021, 3.916], [3.575, 7.215, 8.018], [0.65, 2.592, 4.655], [5.797, 0.457, 8.798], [7.504, 6.873, 11.152], [5.502, 3.555, 2.754], [4.166, 2.818, 10.368], [2.59, 1.997, 3.305], [8.593, 5.726, 2.035], [6.583, 10.858, 1.987], [7.09, 5.418, 4.458], [10.582, 2.475, 1.046], [4.898, 3.807, 5.288], [4.422, 9.491, 8.747], [7.484, 8.328, 5.379], [7.116, 4.31, 6.774], [2.909, 8.625, 2.627], [9.012, 3.644, 8.449], [8.585, 0.389, 0.38], [10.75, 5.632, 8.578], [1.94, 5.482, 2.08], [2.537, 7.609, 10.54], [7.463, 1.396, 6.95], [9.097, 11.119, 2.847], [9.585, 9.204, 6.868], [5.106, 7.766, 3.23], [0.629, 6.3, 4.435], [0.77, 0.374, 6.175], [3.014, 5.22, 9.456], [7.204, 10.023, 7.466], [2.154, 9.427, 7.333], [3.318, 4.708, 6.818], [10.793, 0.91, 10.123], [11.048, 9.85, 1.459], [8.526, 9.162, 1.282], [7.12, 5.616, 8.902], [9.736, 1.438, 5.386], [5.006, 10.552, 11.134], [5.094, 6.831, 10.12], [3.278, 10.864, 4.441], [4.126, 0.42, 1.966], [0.246, 0.175, 3.635], [3.275, 0.384, 9.511], [8.509, 0.43, 9.056], [9.403, 4.647, 5.38], [3.183, 6.784, 4.113], [5.116, 1.342, 4.21], [0.066, 3.448, 9.888]], "Si": [[7.248, 0.268, 8.092], [5.783, 3.032, 10.654], [8.124, 1.288, 5.45], [0.033, 1.122, 4.969], [7.453, 4.078, 8.326], [3.613, 8.765, 7.498], [3.689, 0.831, 3.523], [6.415, 5.893, 10.391], [3.558, 6.822, 9.608], [10.072, 4.422, 9.458], [8.164, 9.537, 6.18], [10.523, 10.306, 2.994], [5.723, 2.893, 4.183], [7.861, 4.275, 5.291], [2.825, 1.965, 9.933], [0.187, 2.198, 11.015], [1.952, 5.707, 3.688], [2.996, 4.116, 8.267], [9.986, 8.926, 0.467], [9.449, 0.009, 10.307], [5.505, 0.435, 1.02], [8.969, 6.183, 0.525], [4.692, 10.831, 9.568], [8.152, 10.693, 1.616]], "Sr": [[5.694, 9.821, 4.3], [9.406, 6.846, 4.072], [6.199, 5.853, 2.274], [8.404, 3.139, 1.425], [0.271, 4.556, 6.241], [3.104, 0.574, 6.822], [9.135, 7.516, 8.907], [0.868, 5.794, 11.223], [1.594, 8.981, 4.793], [5.319, 6.443, 5.783], [2.397, 9.792, 0.694], [0.033, 10.43, 8.048], [3.325, 3.474, 1.537]]}}, "run_times": ["melt and quench on the learned potential PET-MAD-S 1.6 (with VASP's single points, to correct its pressure), 6 runs (96 to 103 atoms): 2,981 to 6,020 s each on 4 vCPUs (AMD EPYC, Intel Xeon).", "r²SCAN+rVV10 relaxation in VASP, 6 runs (96 to 103 atoms): 315 to 2,071 s each on 16 vCPUs (AMD EPYC, Intel Xeon).", "r²SCAN response to a field in VASP, 4 runs (101 to 103 atoms): 1,260 to 1,523 s each on 16 vCPUs (AMD EPYC).", "r²SCAN+rVV10 force constants in VASP, 4 runs (101 to 103 atoms): 584 to 952 s each on 16 vCPUs (AMD EPYC, Intel Xeon).", "r²SCAN+rVV10 elastic constants in VASP, with no result: 1,015 s on 16 vCPUs (AMD EPYC).", "HSE06 levels in VASP, 4 runs (101 to 103 atoms): 232 to 309 s each on 16 vCPUs (AMD EPYC).", "r²SCAN optical spectrum in VASP, 4 runs (101 to 103 atoms): 386 to 692 s each on 16 vCPUs (AMD EPYC, Intel Xeon).", "r²SCAN+rVV10 elastic constants in VASP, 5 runs (96 to 103 atoms): 659 to 1,280 s each on 16 vCPUs (AMD EPYC, Intel Xeon)."]}